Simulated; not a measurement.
{"formula": "La13Gd3O24", "space_group": "C2", "property": "spontaneous polarisation and its reversal", "method": {"name": "r²SCAN, by the Berry phase along a path from a relaxed non-polar structure, at 0 K", "program": "The DFT code, with our own scripts for that structure, the path, the branch and the barrier", "known_error": "In our tests on 22 ferroelectric phases, the polarisation at 0 K was typically 28% from the one measured at finite temperature and usually too high, by half or more in all five with barriers under 5 meV per atom. At worst it was 6.6 times the measured one in SrBi₂Ta₂O₉ and 3.5 times in Sn₂P₂S₆, or 1.9 and 2.3 times other published values, which we took up only after seeing those misses. No measurement tests the barrier or the field."}, "notes": ["The polarisation by this route is the change from the reference, a non-polar structure halfway to the reversed crystal, on the one branch that the Berry phase follows over 11 points of a path from there to the crystal, which are interpolated and not relaxed. It is the charge that this route carries, and one that moves other atoms, or turns whole molecules, can give another size or the opposite sign.", "The reference was relaxed with its symmetry held, and is given with its own axes, origin and order of sites.", "The shifts of the crystal's sites run from the reference to the crystal, and are measured from the mean of the O atoms.", "The reference is the top of the path. Another route could be easier.", "The ideal field comes from the path's steepest slope of the energy against the polarisation, with the whole crystal turning over at once. Real crystals switch at far lower fields, by moving the walls between domains, if they don't break down first.", "Of four far references that were found, DFT was given only the two that a learned potential, PET-OMat, chose after relaxing each itself. No value here is the potential's.", "Beside a near reference, a far one is taken for the top of the polar well only where a firm path with a low barrier leads to it.", "The remaining notes are on the crystal's structure and ground state.", "The gap in r²SCAN is typically 20 to 30% too narrow, by our tests.", "r²SCAN can choose the wrong magnetic order, or give one to a crystal that really has none."], "caution": "Some of these results are doubtful; see the notes after them.", "structure": {"cell": {"a": 15.914, "b": 11.255, "c": 11.277, "beta": 134.92}, "sites": [["La", "2a", 0, 0, 0], ["La", "2a", 0, 0.4972, 0], ["La", "2b", 0, 0.0515, 0.5], ["La", "4c", 0.0045, 0.7734, 0.7559], ["La", "4c", 0.0058, 0.2796, 0.7512], ["La", "4c", 0.2204, 0.5272, 0.4723], ["La", "4c", 0.2484, 0.2778, 0.7216], ["La", "4c", 0.2492, 0.7745, 0.779], ["Gd", "2b", 0, 0.5575, 0.5], ["Gd", "4c", 0.2199, 0.0256, 0.9707], ["O", "4c", 0.0974, 0.4093, 0.4926], ["O", "4c", 0.1025, 0.6477, 0.2123], ["O", "4c", 0.1031, 0.1473, 0.9883], ["O", "4c", 0.1031, 0.9046, 0.7172], ["O", "4c", 0.1271, 0.1387, 0.4789], ["O", "4c", 0.1279, 0.9152, 0.276], ["O", "4c", 0.1305, 0.6265, 0.7777], ["O", "4c", 0.1327, 0.6741, 0.5146], ["O", "4c", 0.1338, 0.4204, 0.983], ["O", "4c", 0.1382, 0.3761, 0.2618], ["O", "4c", 0.1443, 0.8831, 0.02], ["O", "4c", 0.1459, 0.1674, 0.7699]], "relaxed_in": "r²SCAN", "starting_structure": "a guess, made by putting other elements into another crystal's structure, and relaxing or resizing it with learned potentials"}, "values": {"spontaneous_polarisation_μC_per_cm2": null, "switching_barrier_upper_bound_meV_per_atom": 121, "polar_well_depth_upper_bound_meV_per_atom": 121, "ideal_switching_field_upper_bound_MV_per_cm": 42.0, "polarisation_by_this_route_μC_per_cm2": 50.1, "its_components_along_the_axes_μC_per_cm2": {"b": -50.1}, "quanta_between_branches_μC_per_cm2": {"b": 25.2}, "shifts_along_the_polarisation_Å": {"La1": 1.2, "La2": 0.35, "La3": 0.18, "La4": 0.7, "La5": 0.68, "La6": 0.45, "La7": 0.24, "La8": 0.23, "Gd1": 0.11, "Gd2": 0.47, "O1": 0.11, "O2": 0.2, "O3": 0.25, "O4": 0.23, "O5": -0.8, "O6": 0.61, "O7": -0.66, "O8": 0.47, "O9": 0.5, "O10": -0.66, "O11": -0.74, "O12": 0.48}, "reference_band_gap_eV": 3.39, "reference_energy_above_the_crystal_meV_per_atom": 121, "reference_structure": {"space_group": "F222", "cell": {"a": 9.851, "b": 16.788, "c": 16.979}, "sites": [["La", "4a", 0, 0, 0], ["La", "8g", 0, 0, 0.2706], ["La", "8j", 0.5394, 0.25, 0.25], ["La", "16k", 0.2275, 0.1347, 0.6073], ["La", "16k", 0.2318, 0.1221, 0.1347], ["Gd", "4b", 0, 0, 0.5], ["Gd", "8f", 0, 0.2302, 0], ["O", "8f", 0, 0.3658, 0], ["O", "8g", 0, 0, 0.1385], ["O", "8h", 0.25, 0.25, 0.0943], ["O", "8i", 0.25, 0.6464, 0.25], ["O", "16k", 0.0977, 0.1321, 0.2592], ["O", "16k", 0.1023, 0.2414, 0.8818], ["O", "16k", 0.1429, 0.1185, 0.0045], ["O", "16k", 0.1483, 0.0013, 0.6134]]}}, "ground_state": {"method": "r²SCAN", "program": "dft", "energy_above_hull_meV_per_atom": 10, "magnetic_order": "ferrimagnetic", "kind_of_order_is_decided_in_this_method": false}, "notes_on_the_results": {"notes": ["The polarisation is given as this route's and not as the crystal's, since the crystal nearly has a centre of symmetry but for the order of its elements. The route takes ions to other sites, and the crystal's own distortion may give far less.", "The path has a gap at every point that was calculated.", "The search went on to far references, which take a large shear, or a shift of over 1.2 Å for some atom or 0.56 Å as a root mean square. Their paths' values are printed only for comparison, since a real crystal may well not switch by so long a route.", "A far one, in space group F222, lies 289 meV per atom above the crystal. Its unrelaxed path's barrier is 289 meV per atom, and it carries 12.9 μC/cm².", "A far one, in space group P-1, lies 0.4 meV per atom above the crystal. Its unrelaxed path's barrier is 328 meV per atom, and it carries 0.3 μC/cm².", "The remaining notes are on the crystal's structure and ground state.", "The magnetic order is undecided, since the lowest states are too close to rank with confidence."]}, "run_times": {"this_property": ["r²SCAN relaxation, 7 runs (40 atoms, spin-polarised): from 22 s (16 k-points, 2 steps) to 93 s (16 k-points, 10 steps) on 16 vCPUs (AMD EPYC), summing to 6.8 min.", "r²SCAN single point, 4 runs (40 atoms, spin-polarised): from 39 s (60 k-points) to 2.0 min (4×4×4 k-mesh) on 16 vCPUs (AMD EPYC), summing to 5.4 min.", "r²SCAN single point with band energies, 6 runs (40 atoms, 4×4×4 k-mesh, spin-polarised): from 86 s (bands at 8 k-points) to 3.2 min (bands at 48 k-points) on 16 vCPUs (AMD EPYC), summing to 13 min.", "r²SCAN single point with Berry-phase polarisation, 43 runs (40 atoms, 3×3×3 k-mesh, spin-polarised): 4.4 to 12 min each on 16 vCPUs (AMD EPYC), summing to 4.9 h.", "The learned potential PET-OMat, screening of polarisation-switching paths (40 atoms, 4 paths): 21 s on 4 vCPUs (Intel Xeon).", "Together these used 85 vCPU-hours."]}}